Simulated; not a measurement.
{"formula": "Pb2Te3", "space_group": "C2/c", "property": "electronic permittivity and Born charges", "method": {"name": "HSE06 perturbation theory, with the ions held, on the structure from r²SCAN+rVV10", "program": "dft", "known_error": "In our tests of HSE06 on 19 crystals without moments, the electronic permittivity was typically 2% from the measured one, and at worst 35% too low."}, "notes": ["Those differ slightly, which adds to the error of any difference between the runs, and can by itself fail a check.", "The structure's stability wasn't tested in HSE06.", "The remaining notes are on the crystal's structure and ground state.", "The ground state's two gaps alone don't show whether spin–orbit coupling has inverted the bands.", "Without spin–orbit coupling, the gap in r²SCAN+rVV10 of a compound of Pb, Bi or Po can be far wider than the real one, as it is in PbTe and Bi₂Te₃.", "With spin–orbit coupling a gap in r²SCAN+rVV10 is usually too narrow, unless the bands are inverted, so it needn't be nearer the real one than the gap without."], "caution": "Some of these results are doubtful; see the notes after them.", "structure": {"cell": {"a": 10.851, "b": 6.929, "c": 9.531, "beta": 108.24}, "sites": [["Pb", "8f", 0.1175, 0.1962, 0.1204], ["Te", "4e", 0, 0.8515, 0.25], ["Te", "8f", 0.166, 0.4003, 0.4332]], "relaxed_in": "r²SCAN+rVV10", "starting_structure": "a calculated one from the Alexandria database"}, "values": {"electronic_permittivity": null, "refractive_index": null, "principal_refractive_indices": null, "birefringence": null, "reflectance_below_the_gap": null, "electronic_polarisability_Å3_per_formula_unit": null, "electronic_permittivity_tensor": null, "born_charges_e": null}, "ground_state": {"method": "r²SCAN+rVV10", "program": "dft", "energy_above_hull_meV_per_atom": 78, "magnetic_order": "none"}, "notes_on_the_results": {"notes": ["The numbers that follow are only as calculated, and are too unsure to count as results. The response to a field didn't converge with the k-points of our usual mesh, and no finer one was run.", "Electronic permittivity ε∞, with the ions held: 16.42 along b, and from 14.46 to 15.87 in the plane of a and c, with a mean of 15.58. Well below the gap and above the vibrations, the mean gives a refractive index of 3.947, and the birefringence is 0.249.", "Born charges in e, as means over directions: Pb +4.55 (principal values +3.36, +4.53 and +5.77), Te1 −4.18 (principal values −5.23, −4.84 and −2.46), Te2 −2.47 (principal values −4.43, −3.36 and +0.39).", "Where the gap without exact exchange is narrow or closed, as it is here, HSE06's electronic permittivity can be far off.", "Spin–orbit coupling more than halves the gap in r²SCAN+rVV10, so these values, which leave it out, may be far off."]}, "run_times": {"this_property": ["HSE06 single point (10 atoms, 30 k-points): 23 s on 16 vCPUs (AMD EPYC).", "HSE06 DFPT permittivity and Born charges with their ground state (10 atoms, 30 k-points): 14 min on 32 vCPUs (AMD EPYC).", "r²SCAN DFPT permittivity and Born charges with their ground state (10 atoms, 30 k-points): 1.7 min on 16 vCPUs (AMD EPYC).", "r²SCAN DFPT permittivity and Born charges with their ground state (10 atoms, 120 k-points, further k-points of its own for the field's response): 2.4 min on 16 vCPUs (AMD EPYC).", "Together these used 8.7 vCPU-hours."]}}